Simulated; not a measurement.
{"material": "amorphous SiO₂/largely crystalline HfO₂ with an oxide layer of 50% Lu and 50% P", "family": "dipole layers between amorphous silica and largely crystalline hafnia", "design": {"dopant": "P", "codopant": "Lu", "share": 50}, "added_cations_1e14_per_cm2": {"Lu": 3.63, "P": 3.63}, "method": "Learned potentials made this structure. NEP89 quenched the two films, and PET-MAD relaxed them, and then, with every mass set to 25 u, melted the middle of the stack at 5000 K, held it at 3200 K for 4.5 ps, cooled it to 1400 K in 9 ps and then to 100 K, and relaxed it. r²SCAN at 500 eV (PAW, Γ point, dipole correction) then relaxed it for up to 12 steps, towards 0.12 eV/Å. Atoms tagged 0 stayed where the potentials put them, and those tagged 2 moved as one body. The undoped stacks' and crystalline oxides' values were calculated beforehand in the DFT code, with the same PAW files. A threshold shift is the vacuum step of a blank, which is the same stack with a layer of HfO₂, less this stack's. In trials with P alone, no chain of bonds joined the silica to the hafnia in 3 of 16 cells. The shift of such a cell is that of two separate faces with the oxide between them, and not of a bonded gate stack.", "check_against_measurements": "This method missed its check: for six elements, differences between mean shifts were 0.32 V off, where 0.25 was allowed and predicting no change gives 0.44. That supports a large change's direction, and not its size. The other quantities are unchecked. No measured shift was compared for Lu. No measured shift was compared for P.", "limits": "There is no silicon channel, gate metal or fixed charge, and the layer was put at the interface by hand. The potentials have no explicit long-range electrostatics. PET-MAD's energies favour large dipoles more than r²SCAN's do, so it probably exaggerates differences between layers. The slab's free faces can set its gap. The melt's height is fixed by an assumed volume for each oxide, which the added thickness mostly repeats.", "note": "This is one small glass. Its step scatters from glass to glass by 0.6 to 1.2 V, depending on the layer, so only the mean of many is a prediction. A state's shares are as the DFT code divides it among the atoms, and another division would give other shares.", "zero_of_the_shifts": "The blank only adds HfO₂ to HfO₂, which should shift nothing, yet its vacuum step lies 0.26 ± 0.05 V from that of the stack with no layer, for an unknown cause. So the zero of these shifts is unsure by about that much, and those from the blank were mostly more negative than the measured ones.", "threshold_shift_of_all_cells_V": {"mean": -0.295, "standard_error": 0.094, "cells": 126, "mean_from_the_stack_with_no_layer": -0.034}, "r2SCAN": {"vacuum_step_hafnia_less_silica_eV": -1.396, "slab_gap_eV": 4.164, "highest_filled_state_shares": {"O": 0.94, "Si": 0.06, "Hf": 0.0, "Lu": 0.0, "P": 0.0}, "lowest_empty_state_shares": {"O": 0.45, "Si": 0.0, "Hf": 0.52, "Lu": 0.03, "P": 0.0}, "threshold_shift_V": -0.097, "largest_force_left_eV_per_angstrom": 0.099, "dopants": {"Lu": {"effective_coordination_number": 4.86, "oxygen_bond_angstrom": 2.2, "share_of_its_oxygens_on_Si": 0.06, "share_of_its_oxygens_on_Hf": 0.59}, "P": {"effective_coordination_number": 3.92, "oxygen_bond_angstrom": 1.54, "share_of_its_oxygens_on_Si": 0.13, "share_of_its_oxygens_on_Hf": 0.4}}, "Si_O_Si_bridges": 47, "oxygens_on_one_Si": 3, "O_O_bonds": 0}, "HSE06_on_that_structure": {"vacuum_step_hafnia_less_silica_eV": -1.469, "slab_gap_eV": 5.358}, "structure_from_the_learned_potentials": {"cell_angstrom": [10.5, 10.5, 30.0], "elements": "O Si Si O O Si Si O O Si O O Si O O O O O Si O O O O O O O O O Si O O Si O O O Si Si O O O Si O O O Si O O Si O O Si Si Si O Si O O O O Si O O Si Si Si O Si Si O O O O Hf Hf O Hf Hf O O O Hf Hf O O O O O O O O O O Hf O O O Hf Hf Hf O O O O O O Hf O Hf O O O O O O O O O Hf Hf Hf O O O Hf O O O Hf O O Hf Hf Hf O O Hf O O Hf O O Hf O Hf O O O O Lu Lu O P O O O O O O O O O P O O P Lu Lu P", "tags": "100010111110100100110000101010101110111100001000010111000110101000100110121112112212122212122221121221112221121211222221211111121211212222111122111111111111111111111111", "positions_angstrom": [[10.297, 10.497, 10.198], [2.773, 7.508, 6.225], [5.548, 6.995, 7.029], [3.584, 1.217, 7.97], [2.625, 0.952, 10.282], [3.217, 6.475, 8.736], [0.087, 4.92, 10.651], [3.014, 2.516, 12.248], [4.734, 10.024, 10.124], [4.987, 9.893, 11.744], [8.272, 2.553, 9.303], [2.497, 7.604, 7.825], [2.548, 1.018, 11.907], [8.548, 8.969, 6.067], [0.393, 4.509, 6.804], [0.516, 8.685, 12.113], [6.854, 7.806, 7.541], [10.115, 5.268, 9.167], [4.036, 0.895, 9.479], [8.528, 8.272, 15.243], [9.142, 8.653, 8.638], [6.147, 5.694, 6.268], [2.276, 0.732, 5.838], [8.913, 0.657, 7.604], [1.349, 3.882, 10.706], [10.33, 0.14, 5.46], [1.039, 0.736, 12.424], [8.212, 4.478, 7.511], [10.49, 10.136, 11.786], [4.796, 1.503, 5.688], [9.257, 4.212, 11.273], [2.027, 4.667, 6.758], [2.804, 6.757, 10.277], [8.987, 10.466, 12.436], [5.129, 2.029, 9.915], [0.05, 9.358, 9.058], [5.342, 3.632, 9.701], [3.654, 10.453, 12.476], [6.308, 0.158, 12.252], [2.56, 7.519, 12.576], [6.69, 4.342, 6.968], [7.545, 0.778, 5.344], [4.416, 7.71, 6.073], [2.776, 3.269, 6.348], [7.702, 0.602, 11.598], [5.593, 3.934, 8.111], [2.401, 5.958, 5.79], [9.656, 5.201, 7.619], [9.346, 6.672, 7.008], [7.849, 2.185, 11.854], [8.824, 0.057, 6.072], [2.801, 3.906, 11.428], [1.482, 7.52, 11.202], [0.963, 8.258, 9.793], [1.202, 10.078, 6.165], [2.55, 5.073, 8.246], [4.798, 6.534, 8.39], [0.487, 6.218, 11.481], [4.016, 4.245, 10.399], [6.364, 1.635, 6.101], [6.643, 4.143, 10.536], [6.475, 1.238, 7.683], [8.037, 3.323, 10.724], [3.366, 1.736, 6.455], [7.773, 1.135, 8.667], [0.888, 9.844, 7.756], [3.193, 6.306, 13.382], [8.456, 7.984, 7.333], [6.737, 3.186, 5.856], [2.742, 6.004, 14.9], [7.581, 0.222, 10.006], [1.851, 8.677, 5.572], [4.383, 3.366, 20.53], [4.512, 2.154, 24.23], [0.068, 2.737, 15.103], [7.866, 3.229, 20.547], [1.122, 8.778, 20.457], [2.761, 1.006, 24.654], [7.741, 6.69, 18.158], [7.834, 9.801, 18.161], [2.759, 10.072, 23.127], [6.264, 10.07, 23.125], [3.022, 7.826, 19.465], [4.512, 3.407, 22.648], [1.861, 0.999, 17.025], [6.264, 8.697, 24.595], [9.762, 8.696, 24.606], [8.023, 8.659, 22.644], [5.885, 2.179, 20.128], [2.759, 6.258, 24.656], [6.086, 10.068, 20.903], [4.512, 0.683, 22.839], [9.759, 4.816, 23.131], [8.011, 5.935, 22.836], [6.263, 1.005, 24.653], [2.782, 9.769, 21.041], [9.542, 0.271, 18.861], [4.511, 7.405, 24.227], [3.691, 7.986, 17.579], [1.003, 8.659, 22.644], [8.014, 3.409, 22.647], [10.027, 9.89, 20.714], [7.637, 4.272, 18.853], [1.326, 4.07, 18.832], [1.011, 0.686, 22.838], [2.758, 4.818, 23.134], [4.51, 5.932, 22.841], [1.108, 3.037, 20.557], [5.02, 9.4, 18.501], [6.263, 3.447, 24.601], [9.557, 1.429, 17.168], [8.014, 0.686, 22.835], [2.7, 4.753, 20.999], [10.282, 4.744, 16.821], [1.01, 3.408, 22.651], [2.757, 8.698, 24.595], [6.261, 6.257, 24.654], [8.014, 2.153, 24.229], [6.261, 4.819, 23.13], [6.147, 5.79, 19.182], [4.512, 8.657, 22.644], [6.165, 1.614, 17.401], [5.596, 7.166, 20.376], [0.732, 2.725, 17.242], [4.457, 4.619, 18.832], [7.684, 3.38, 16.324], [0.645, 6.918, 20.04], [8.013, 7.405, 24.226], [9.719, 3.968, 20.921], [9.757, 3.445, 24.605], [6.394, 0.489, 19.079], [8.403, 5.014, 17.139], [1.008, 7.406, 24.228], [2.896, 2.138, 20.53], [9.758, 6.253, 24.656], [9.762, 10.067, 23.129], [9.761, 1.002, 24.656], [1.009, 5.933, 22.84], [4.591, 8.817, 20.566], [5.273, 6.779, 17.33], [0.37, 1.772, 19.256], [2.104, 5.832, 19.358], [2.761, 3.448, 24.606], [1.01, 2.152, 24.233], [0.775, 9.562, 18.248], [7.147, 1.362, 15.116], [2.771, 4.91, 12.682], [8.177, 1.373, 19.814], [9.352, 1.075, 15.112], [3.926, 4.773, 16.464], [2.623, 6.294, 17.487], [5.794, 7.621, 13.576], [7.504, 6.1, 15.598], [7.295, 7.114, 13.341], [5.308, 3.226, 15.717], [9.587, 6.137, 14.191], [5.369, 8.373, 12.284], [0.264, 9.994, 15.762], [6.263, 4.598, 20.983], [5.698, 8.353, 14.881], [2.211, 3.689, 16.251], [1.34, 10.076, 16.821], [4.882, 6.369, 13.516], [2.535, 9.169, 16.473], [8.365, 6.913, 14.58], [7.021, 8.212, 16.877], [0.82, 4.738, 14.93], [6.518, 2.368, 16.092]]}, "structure_after_r2SCAN": {"cell_angstrom": [10.5, 10.5, 30.0], "elements": "O Si Si O O Si Si O O Si O O Si O O O O O Si O O O O O O O O O Si O O Si O O O Si Si O O O Si O O O Si O O Si O O Si Si Si O Si O O O O Si O O Si Si Si O Si Si O O O O Hf Hf O Hf Hf O O O Hf Hf O O O O O O O O O O Hf O O O Hf Hf Hf O O O O O O Hf O Hf O O O O O O O O O Hf Hf Hf O O O Hf O O O Hf O O Hf Hf Hf O O Hf O O Hf O O Hf O Hf O O O O Lu Lu O P O O O O O O O O O P O O P Lu Lu P", "tags": "100010111110100100110000101010101110111100001000010111000110101000100110121112112212122212122221121221112221121211222221211111121211212222111122111111111111111111111111", "positions_angstrom": [[10.282, 10.502, 10.186], [2.773, 7.508, 6.225], [5.548, 6.995, 7.029], [3.584, 1.217, 7.97], [2.589, 1.042, 10.268], [3.217, 6.475, 8.736], [0.072, 4.896, 10.644], [2.976, 2.559, 12.26], [4.67, 10.056, 10.043], [4.897, 9.922, 11.65], [8.27, 2.54, 9.323], [2.497, 7.604, 7.825], [2.499, 1.073, 11.894], [8.548, 8.969, 6.067], [0.393, 4.509, 6.804], [0.391, 8.665, 12.065], [6.854, 7.806, 7.541], [10.115, 5.268, 9.167], [4.002, 0.951, 9.477], [8.108, 8.598, 15.164], [9.142, 8.653, 8.638], [6.147, 5.694, 6.268], [2.276, 0.732, 5.838], [8.913, 0.657, 7.604], [1.331, 3.867, 10.674], [10.33, 0.14, 5.46], [1.0, 0.742, 12.395], [8.212, 4.478, 7.511], [10.444, 10.146, 11.781], [4.796, 1.503, 5.688], [9.253, 4.174, 11.285], [2.027, 4.667, 6.758], [2.755, 6.727, 10.26], [8.932, 10.492, 12.416], [5.128, 2.045, 9.926], [0.05, 9.358, 9.058], [5.336, 3.646, 9.7], [3.617, 10.513, 12.433], [6.266, 0.068, 12.208], [2.494, 7.622, 12.49], [6.69, 4.342, 6.968], [7.545, 0.778, 5.344], [4.416, 7.71, 6.073], [2.776, 3.269, 6.348], [7.64, 0.569, 11.558], [5.593, 3.934, 8.111], [2.401, 5.958, 5.79], [9.656, 5.201, 7.619], [9.346, 6.672, 7.008], [7.777, 2.156, 11.853], [8.824, 0.057, 6.072], [2.781, 3.923, 11.4], [1.422, 7.523, 11.172], [0.958, 8.251, 9.767], [1.202, 10.078, 6.165], [2.55, 5.073, 8.246], [4.798, 6.534, 8.39], [0.45, 6.195, 11.498], [4.002, 4.252, 10.377], [6.364, 1.635, 6.101], [6.64, 4.154, 10.535], [6.475, 1.238, 7.683], [8.012, 3.313, 10.736], [3.366, 1.736, 6.455], [7.773, 1.135, 8.667], [0.888, 9.844, 7.756], [3.055, 6.375, 13.288], [8.456, 7.984, 7.333], [6.737, 3.186, 5.856], [2.44, 6.17, 14.751], [7.553, 0.199, 9.977], [1.851, 8.677, 5.572], [3.691, 3.612, 20.264], [3.793, 2.407, 23.954], [-0.444, 3.042, 14.844], [7.156, 3.447, 20.288], [0.42, 9.034, 20.168], [2.042, 1.259, 24.378], [7.131, 6.93, 17.98], [7.168, 10.041, 17.908], [2.039, 10.324, 22.85], [5.545, 10.323, 22.848], [2.339, 8.063, 19.194], [3.792, 3.66, 22.372], [1.3, 1.246, 16.814], [5.544, 8.95, 24.318], [9.042, 8.949, 24.33], [7.303, 8.912, 22.367], [5.18, 2.417, 19.834], [2.04, 6.511, 24.379], [5.376, 10.332, 20.633], [3.792, 0.935, 22.563], [9.04, 5.069, 22.854], [7.292, 6.188, 22.559], [5.543, 1.258, 24.377], [2.073, 10.017, 20.763], [8.87, 0.53, 18.552], [3.792, 7.658, 23.95], [3.051, 8.178, 17.317], [0.284, 8.912, 22.367], [7.294, 3.662, 22.37], [9.338, 10.148, 20.402], [6.971, 4.507, 18.629], [0.641, 4.318, 18.59], [0.291, 0.939, 22.561], [2.039, 5.071, 22.857], [3.791, 6.185, 22.564], [0.396, 3.286, 20.29], [4.348, 9.634, 18.229], [5.544, 3.7, 24.325], [8.969, 1.646, 16.836], [7.294, 0.938, 22.558], [2.015, 5.033, 20.726], [9.699, 4.977, 16.6], [0.291, 3.66, 22.374], [2.038, 8.951, 24.318], [5.542, 6.51, 24.377], [7.294, 2.405, 23.952], [5.542, 5.072, 22.854], [5.508, 6.051, 18.957], [3.793, 8.91, 22.367], [5.575, 1.842, 17.096], [4.895, 7.419, 20.127], [0.139, 2.956, 16.994], [3.832, 4.853, 18.573], [7.063, 3.678, 16.117], [-0.073, 7.18, 19.734], [7.294, 7.658, 23.95], [9.008, 4.211, 20.654], [9.038, 3.697, 24.328], [5.71, 0.727, 18.794], [7.842, 5.253, 16.976], [0.289, 7.658, 23.951], [2.189, 2.411, 20.269], [9.039, 6.506, 24.379], [9.042, 10.32, 22.852], [9.042, 1.254, 24.379], [0.29, 6.186, 22.563], [3.89, 9.075, 20.29], [4.674, 6.997, 17.08], [-0.316, 2.026, 18.981], [1.397, 6.095, 19.092], [2.042, 3.7, 24.33], [0.291, 2.405, 23.956], [0.096, 9.82, 17.916], [6.623, 1.671, 14.823], [2.733, 4.973, 12.598], [7.492, 1.624, 19.503], [8.832, 1.372, 14.752], [3.418, 4.932, 16.323], [1.974, 6.504, 17.233], [5.548, 7.743, 13.4], [7.161, 6.381, 15.4], [7.08, 7.379, 13.179], [4.729, 3.438, 15.4], [9.329, 6.56, 14.096], [5.132, 8.348, 12.043], [-0.222, 10.32, 15.391], [5.56, 4.838, 20.725], [5.35, 8.584, 14.621], [1.664, 3.914, 16.092], [0.759, 10.344, 16.536], [4.732, 6.433, 13.467], [1.944, 9.406, 16.228], [8.065, 7.251, 14.475], [6.446, 8.436, 16.665], [0.373, 5.033, 14.765], [5.954, 2.624, 15.812]]}, "run_times": ["melt and quench of 2 cells with the learned potential PET-MAD, 64 runs (168 atoms): 2,691 to 5,800 s each on 4 vCPUs (AMD EPYC, Intel Xeon).", "r²SCAN relaxation, 128 runs (168 atoms): 142 to 1,393 s each on 16 vCPUs (AMD EPYC, Intel Xeon).", "HSE06 single point, 4 runs (168 atoms): 432 to 876 s each on 16 vCPUs (AMD EPYC, Intel Xeon)."]}